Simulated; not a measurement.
{"formula": "MoZn6", "space_group": "Fm-3m", "property": "vacancy", "of": {"defect": "Zn vacancy", "charge": 0}, "method": {"name": "r²SCAN supercell, relaxed in a fixed cell", "program": "dft", "known_error": "In 25 pure metals the vacancy's energy was 0.3 eV from the measured one on average and up to 1.1 eV off; no alloy or metallic compound was checked, and of magnetic compounds only two oxides, whose O vacancies were 0.3 and 0.9 eV too high."}, "notes": ["It is in a ferromagnetic supercell of 56 atoms that repeats every 10.8 Å."], "caution": "Some of these results are doubtful; see the notes after them.", "structure": {"cell": {"a": 7.62}, "sites": [["Mo", "4a", 0, 0, 0], ["Zn", "24d", 0, 0.25, 0.25]], "relaxed_in": "r²SCAN", "starting_structure": "a calculated one from the Materials Project"}, "values": {"formation_energy_with_its_atom_put_in_its_element_eV": 1.97, "the_same_with_no_atom_moved_eV": 2.03, "element_as": "hcp Zn (space group P6_3/mmc)", "change_of_net_moment_muB": null}, "ground_state": {"method": "r²SCAN", "program": "dft", "energy_above_hull_meV_per_atom": 4, "magnetic_order": "ferromagnetic"}, "notes_on_the_results": {"notes": ["Relaxing moves the nearest atoms: 2 Mo by 0.07 Å inwards; 8 Zn by 0.02 Å outwards.", "It changes the crystal's net moment by −2.13 μB. The supercell loses most of its net moment, so a lone defect's effect on the moment may be very different.", "A learned potential (PET-OMat) gave DFT its first guess, and found no other low minimum by pushing the atoms around this vacancy.", "The crystal lies above a mixture that has elemental Zn, so Zn's chemical potential in it may be above the element's, which would raise the energy by as much.", "The remaining notes are on the crystal's structure and ground state.", "DFT often gives a metal weak moments that the real one lacks, so this one's may not be real."]}, "run_times": {"this_property": ["The learned potential PET-OMat, relaxations of a supercell with a vacancy (55 atoms, 1 defect position): 35 s on 16 vCPUs (AMD EPYC).", "r²SCAN relaxation in a fixed cell, 3 runs (16 k-points, spin-polarised): from 48 s (56 atoms, 4 steps) to 87 s (55 atoms, 6 steps) on 16 vCPUs (AMD EPYC), summing to 3.6 min.", "r²SCAN single point, 2 runs (7 atoms, spin-polarised): 6 s (128 k-points) and 17 s (12×12×12 k-mesh) on 4 vCPUs (AMD EPYC).", "r²SCAN single point, 2 runs (55 atoms): 20 s (16 k-points) and 1.9 min (6×6×6 k-mesh) on 16 vCPUs (AMD EPYC).", "Together these used 1.7 vCPU-hours.", "Its runs, timed or not, include those on the perfect crystal, but not any shared ones behind its element's energy."]}}